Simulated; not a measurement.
{"material": "amorphous InGaZnO₄", "defect": "interstitial N", "method": "These results are calculated by density functional theory, in the hybrid HSE06 unless a key names another functional. The film is modelled by 6 periodic cells, with no surface, which were chosen from 8 for a low energy and a wide gap. First the learned potential PET-MAD-S 1.6 quenched them from the melt at about 60 K/ps, with springs to keep hot anions from pairing. r²SCAN then aged each by keeping whichever of over 100 local disturbances lowered it, and r²SCAN+rVV10 relaxed it to zero stress. Plain r²SCAN then relaxed its atoms once more. Each site is a random hollow of a cell. The film only relaxes about the defect, and isn't melted or annealed with it, so an impurity that was there during growth may be bonded otherwise. The search can move the defect by a bond or more, and to another place at each charge. Our plane-wave PAW DFT code relaxed each charge at fixed volume and spin, first in r²SCAN (500 eV) from distorted starts and from the neighbouring charges' structures, and then in HSE06 (450 eV) from the best of those, at the k-point (¼, ¼, ¼), with Γ too for the band edges. Spin–orbit coupling and zero-point motion are left out. Charged cells have Kumagai and Oba's correction, and vertical levels that of Gake et al., both in our own code, with the film's dielectric constants from perturbation theory in r²SCAN, at Γ in one to three of its cells.", "known_error": "In our tests, mostly on vacancies, H and main-group guests in oxides and nitrides, a site's thermodynamic level in HSE06 moved by 0.05 eV in VASP at the same structures (root mean square), by 0.2 in a cell four times as large, and by 0.2 with 60% more starts, which moved a mean of six sites by 0.1. Most hardly moved, and a few by 1 eV or more. Those starts moved HSE06's vertical levels by 0.4 eV, and formation energies in both HSE06 and r²SCAN by 0.2, apart from two sites in Si₃N₄. Where we compared them, HSE06's gaps of such cells lay from about 1.5 eV under measured ones (SiO₂ and AlN) to about 1 over (Nb₂O₅), so whether a level near an edge is in a real film's gap isn't settled.", "check_against_measurements": "In HSE06, eleven vertical levels in amorphous oxides were 0.9 eV from measured absorption, photoemission and detrapping energies (root mean square), which misses our bar of 0.6, though an absorption also has the attraction that these leave out. The error in a change was 1.2 eV, against 2.1 for predicting none. HSE06's thermodynamic levels in two silicate glasses failed against redox potentials in melts: under 80% of pairs were in order, and changes were worse than predicting none. A melt compensates each charge and these cells don't, and the errors follow the defect's charge, by about 1 eV for each unit.", "definitions": "A level is the Fermi level at which two relaxed charges are equal in energy, whatever barrier lies between them. A vertical level keeps the atoms of its first charge, and has no attraction between electron and hole. Each method's edges are its own highest filled and lowest empty levels of the same cell with nothing added. They can be tail states, and they and the film's own traps can lie on the miscoordinated atoms that a fast quench leaves. U is the level at which a charge gains an electron less that at which it loses one. It is given only at sites where every carrier is on or beside the defect, so its mean needn't be the difference of the mean levels. A carrier counts as spread if under about half of it lies in a sphere of 15 atoms' volume. So small a cell can't hold a shallow, hydrogen-like state. A state with no unpaired electron is spin-restricted. Each method has its own state of each charge, which is the lowest that it found, except that one with a spread carrier has to be 0.7 eV lower to count, and one with a carrier trapped elsewhere 0.5 eV. Charges that weren't tried can be lower, as the film itself can trap further carriers. A bond is any contact within 0.45 Å of the covalent radii's sum that no third atom bridges at over 80°. Formation energies have the Fermi level at the method's own valence edge, and exchange atoms with N₂ molecules. They leave out what the glass itself gained, where undoing the defect shows a gain. An atom's spin or share is that in its Voronoi cell.", "charges_tried": ["+1", "0", "−1", "−2", "−3"], "site": "3 of 6", "place_angstrom": [5.06, 0.3, 2.38], "the_host_cells_atoms_by_number_of_bonds_in_r2scan": {"Ga": {"4": 9, "5": 6}, "In": {"5": 5, "6": 10}, "O": {"3": 24, "4": 36}, "Zn": {"4": 10, "5": 5}}, "structure_before_relaxing_made_from_the_r2scan_host": {"lattice_angstrom": [[11.193, -0.262, -0.136], [-0.263, 10.803, -0.078], [-0.131, -0.079, 10.673]], "positions_angstrom": {"Ga1": [0.13, 7.38, 0.63], "Ga2": [2.57, 9.74, 6.59], "Ga3": [3.86, 1.04, 4.49], "Ga4": [5.54, 6.13, 0.78], "Ga5": [6.96, 1.76, 7.5], "Ga6": [9.32, 9.32, 11.38], "Ga7": [7.17, 3.53, 2.09], "Ga8": [4.3, 9.15, 3.38], "Ga9": [9.48, 0.46, 6.67], "Ga10": [1.56, 3.1, 3.45], "Ga11": [9.74, 8.74, 3.86], "Ga12": [3.21, 8.13, 0.65], "Ga13": [6.94, 7.1, 3.56], "Ga14": [5.36, 2.3, 10.32], "Ga15": [8.97, 8.47, 6.85], "In16": [2.09, 1.77, 6.79], "In17": [7.76, 2.2, 4.61], "In18": [4.68, 3.79, 7.03], "In19": [1.55, 6.71, 3.29], "In20": [4.29, 6.9, 5.77], "In21": [10.52, 3.91, 1.05], "In22": [4.56, 4.21, 3.6], "In23": [0.8, 10.43, 9.0], "In24": [10.08, 5.67, 8.34], "In25": [3.47, 1.12, 1.37], "In26": [7.38, 5.16, 6.05], "In27": [1.71, 4.87, 6.41], "In28": [4.36, 10.01, 8.98], "In29": [6.05, 9.75, 5.97], "In30": [10.47, 2.58, 8.89], "O31": [6.67, 5.79, 10.16], "O32": [5.87, 8.57, 9.52], "O33": [6.16, 5.68, 4.44], "O34": [0.9, 1.2, 2.87], "O35": [2.98, 0.22, 8.07], "O36": [9.38, 7.53, 10.98], "O37": [10.04, 7.03, 6.79], "O38": [8.85, 4.21, 4.88], "O39": [2.71, 8.86, 9.72], "O40": [5.22, -0.16, 4.45], "O41": [5.42, 5.82, 7.2], "O42": [2.51, 4.77, 2.8], "O43": [8.6, 4.72, 1.95], "O44": [3.66, 4.84, 5.39], "O45": [9.15, 9.92, 8.02], "O46": [8.77, 7.16, 3.83], "O47": [5.62, 4.69, 1.85], "O48": [3.22, 7.77, 4.12], "O49": [0.42, 6.83, 9.6], "O50": [-0.2, 3.56, 3.12], "O51": [3.35, 2.34, 3.22], "O52": [8.77, 1.85, 7.92], "O53": [-0.13, 6.12, 1.99], "O54": [9.45, 4.27, 9.84], "O55": [0.45, 5.91, 4.91], "O56": [8.03, 5.49, 7.95], "O57": [7.86, 10.2, 0.2], "O58": [9.86, 1.55, 5.19], "O59": [4.2, 8.91, 6.79], "O60": [9.37, 9.59, 5.44], "O61": [5.9, 2.95, 8.68], "O62": [3.92, 3.08, 0.32], "O63": [7.15, 2.77, 0.35], "O64": [11.04, 4.04, 7.35], "O65": [5.83, 8.32, 4.36], "O66": [7.58, 0.6, 5.98], "O67": [0.3, 1.29, 7.91], "O68": [6.65, 3.17, 6.26], "O69": [9.58, 9.92, 2.47], "O70": [3.78, 6.37, 0.36], "O71": [10.19, 1.86, 0.18], "O72": [6.25, 0.13, 8.1], "O73": [2.97, 10.47, 2.74], "O74": [1.63, 8.0, 1.54], "O75": [8.46, 1.89, 2.61], "O76": [1.28, 3.08, 5.32], "O77": [-0.26, 9.97, 10.75], "O78": [1.03, 9.05, 7.35], "O79": [1.89, 1.07, 10.51], "O80": [2.33, 6.77, 6.89], "O81": [4.07, 2.02, 6.03], "O82": [2.71, 3.54, 7.93], "O83": [0.37, 8.59, 4.12], "O84": [4.63, 8.82, 1.57], "O85": [7.16, 8.22, 7.02], "O86": [6.14, 2.79, 3.45], "O87": [6.78, 7.31, 1.72], "O88": [5.08, 0.62, 0.07], "O89": [1.14, 3.99, 0.0], "O90": [2.34, 0.1, 5.33], "Zn91": [9.83, 5.36, 3.58], "Zn92": [2.28, 2.82, 9.67], "Zn93": [7.39, 9.79, 8.87], "Zn94": [10.49, 3.36, 5.53], "Zn95": [0.44, 1.03, 1.0], "Zn96": [2.74, 4.76, 0.84], "Zn97": [8.29, 6.26, 0.84], "Zn98": [6.44, 6.92, 8.48], "Zn99": [6.34, 9.05, 0.74], "Zn100": [7.48, 4.16, 9.4], "Zn101": [1.2, 10.24, 3.52], "Zn102": [8.39, 1.27, 0.77], "Zn103": [10.22, 1.29, 3.25], "Zn104": [0.48, 7.66, 5.94], "Zn105": [1.86, 7.53, 8.55], "N106": [5.06, 0.3, 2.38]}}, "gap_in_hse06_ev": 2.7, "gap_in_r2scan_ev": 1.5, "levels": [{"charges": "+1/0", "above_valence_edge_in_hse06_ev": 1.99, "below_conduction_edge_in_hse06_ev": 0.71, "above_valence_edge_in_r2scan_ev": 1.0}, {"charges": "0/−1", "above_valence_edge_in_hse06_ev": 2.35, "below_conduction_edge_in_hse06_ev": 0.35, "above_valence_edge_in_r2scan_ev": 1.47}, {"charges": "−1/−2", "above_valence_edge_in_hse06_ev": 3.49, "below_conduction_edge_in_hse06_ev": -0.79, "above_valence_edge_in_r2scan_ev": 2.49, "notes_on_hse06": ["Here it lies above the conduction edge, so charge −2 is at best metastable."]}, {"charges": "−2/−3", "above_valence_edge_in_hse06_ev": 2.77, "below_conduction_edge_in_hse06_ev": -0.07, "above_valence_edge_in_r2scan_ev": 1.96, "notes_on_hse06": ["Here it lies above the conduction edge, so charge −3 is at best metastable."]}, {"charges": "−1/−3", "above_valence_edge_in_hse06_ev": 3.13, "below_conduction_edge_in_hse06_ev": -0.43, "above_valence_edge_in_r2scan_ev": 2.22, "notes_on_hse06": ["Here it lies above the conduction edge, so charge −3 is at best metastable."]}], "vertical_levels": [{"from_charge": "0", "to_charge": "+1", "above_valence_edge_in_hse06_ev": 0.3, "below_conduction_edge_in_hse06_ev": 2.4}, {"from_charge": "−1", "to_charge": "0", "above_valence_edge_in_hse06_ev": 0.38, "below_conduction_edge_in_hse06_ev": 2.32}, {"from_charge": "−2", "to_charge": "−1", "above_valence_edge_in_hse06_ev": 0.8, "below_conduction_edge_in_hse06_ev": 1.9}, {"from_charge": "−3", "to_charge": "−2", "above_valence_edge_in_hse06_ev": 1.33, "below_conduction_edge_in_hse06_ev": 1.37}], "u_by_charge_in_hse06_ev": {"0": 0.36, "−1": 1.14, "−2": -0.72}, "states_in_hse06": [{"charge": "+1", "unpaired_electrons": 0, "carriers": "on or beside the defect", "lowest_of_the_charges_tried_at_fermi_levels": "below 1.99 eV", "formation_energy_in_hse06_ev": 1.51, "formation_energy_in_r2scan_ev": 2.14, "correction_included_in_hse06_ev": 0.18, "bonds_of_the_added_N": "O at 1.19, Ga at 2.00, In at 2.31 Å", "new_bonds_between_anions": ["O40–N106 at 1.19 Å"], "other_minima": [{"uncorrected_energy_over_this_in_hse06_ev": 0.17, "unpaired_electrons": 0}], "unpaired_electrons_tried_in_either_method": [0, 2], "starts": {"HSE06": 2, "r²SCAN": 24}, "largest_force_ev_per_angstrom": 0.033, "relaxed_positions_of_atoms_that_moved_over_0.15_angstrom": {"Ga3": [5.04, 1.67, 4.45], "Ga4": [5.45, 6.38, 0.86], "Ga5": [6.92, 1.79, 7.35], "Ga7": [7.11, 3.68, 2.12], "Ga8": [4.12, 8.79, 3.14], "Ga9": [9.88, 0.49, 6.76], "Ga10": [1.66, 2.96, 3.43], "Ga11": [9.82, 8.92, 3.88], "Ga12": [3.07, 7.93, 0.44], "Ga13": [6.89, 7.46, 3.61], "In16": [2.29, 1.71, 6.6], "In17": [7.95, 2.5, 4.7], "In22": [4.4, 4.45, 3.54], "In25": [3.6, 1.09, 1.47], "In26": [7.38, 5.45, 6.09], "O31": [6.6, 5.88, 10.27], "O32": [5.97, 8.68, 9.48], "O33": [6.07, 6.16, 4.61], "O34": [1.08, 1.18, 2.8], "O36": [9.38, 7.64, 11.11], "O38": [8.86, 4.47, 4.89], "O40": [6.45, 0.02, 2.57], "O41": [5.36, 5.86, 7.34], "O46": [8.73, 7.42, 3.88], "O47": [5.62, 4.95, 1.98], "O48": [3.28, 7.42, 4.02], "O51": [3.52, 2.4, 3.29], "O52": [8.75, 1.7, 7.76], "O56": [7.98, 5.65, 8.03], "O60": [9.39, 9.75, 5.48], "O63": [7.06, 2.84, 0.44], "O65": [5.73, 8.86, 4.1], "O66": [6.73, 0.9, 5.47], "O68": [6.8, 3.4, 6.34], "O69": [9.64, 10.12, 2.5], "O70": [3.71, 6.22, 0.15], "O72": [6.36, 0.09, 7.95], "O73": [3.11, 10.21, 2.69], "O75": [8.4, 2.12, 2.67], "O79": [2.02, 0.99, 10.55], "O81": [4.33, 2.02, 6.07], "O84": [4.59, 8.34, 1.38], "O85": [7.18, 8.13, 6.73], "O86": [6.12, 3.11, 3.68], "O87": [6.85, 7.51, 1.77], "O89": [1.09, 3.87, -0.08], "Zn91": [9.65, 5.62, 3.49], "Zn93": [7.5, 9.97, 8.94], "Zn94": [10.6, 3.55, 5.26], "Zn97": [8.22, 6.39, 0.87], "Zn99": [6.32, 9.24, 0.75], "Zn101": [1.38, 10.28, 3.58], "Zn102": [8.36, 1.39, 0.86], "N106": [5.48, 0.7, 2.76]}}, {"charge": "0", "unpaired_electrons": 1, "carriers": "on or beside the defect", "lowest_of_the_charges_tried_at_fermi_levels": "above 1.99 eV and below 2.35 eV", "formation_energy_in_hse06_ev": 3.49, "formation_energy_in_r2scan_ev": 3.14, "bonds_of_the_added_N": "O at 1.31, Ga at 1.93, Ga at 1.95 Å", "new_bonds_between_anions": ["O40–N106 at 1.31 Å"], "atoms_with_most_spin": [{"atom": "N106", "spin": 0.55}, {"atom": "O40", "spin": 0.39, "from_the_added_atom_angstrom": 1.3, "bonds": "N at 1.31, Zn at 2.10 Å"}], "other_minima": [{"uncorrected_energy_over_this_in_hse06_ev": 0.7, "unpaired_electrons": 1}], "unpaired_electrons_tried_in_either_method": [1, 3], "starts": {"HSE06": 2, "r²SCAN": 32}, "largest_force_ev_per_angstrom": 0.023, "relaxed_positions_of_atoms_that_moved_over_0.15_angstrom": {"Ga1": [0.0, 7.19, 0.65], "Ga3": [4.87, 1.58, 4.26], "Ga4": [5.25, 6.46, 0.76], "Ga7": [6.98, 3.7, 2.05], "Ga8": [4.25, 8.95, 3.3], "Ga9": [9.86, 0.45, 6.77], "Ga12": [2.82, 8.71, 0.84], "Ga13": [6.91, 7.28, 3.59], "In16": [2.34, 1.66, 6.55], "In17": [7.9, 2.44, 4.65], "In20": [4.2, 6.9, 5.96], "In22": [4.45, 4.5, 3.57], "In23": [0.89, 10.3, 8.96], "In26": [7.44, 5.38, 6.11], "In27": [1.76, 4.8, 6.55], "In29": [6.18, 9.7, 6.06], "O31": [6.49, 5.87, 10.24], "O33": [6.17, 5.87, 4.51], "O38": [8.92, 4.39, 4.9], "O40": [6.25, -0.04, 2.46], "O43": [8.44, 4.8, 1.9], "O46": [8.73, 7.32, 3.91], "O47": [5.49, 4.97, 1.87], "O52": [8.77, 1.68, 7.78], "O53": [-0.28, 6.01, 2.09], "O55": [0.62, 5.9, 5.09], "O63": [7.0, 2.8, 0.42], "O65": [5.81, 8.56, 4.35], "O66": [6.87, 0.83, 5.6], "O68": [6.81, 3.35, 6.3], "O70": [3.59, 6.22, -0.1], "O73": [2.69, 10.09, 2.07], "O74": [1.52, 7.69, 1.53], "O75": [8.46, 2.11, 2.67], "O78": [1.01, 9.11, 7.2], "O80": [2.44, 6.63, 7.24], "O81": [4.34, 2.07, 5.92], "O82": [2.8, 3.38, 7.84], "O84": [4.47, 8.21, 1.55], "O86": [6.04, 2.98, 3.56], "O87": [6.8, 7.5, 1.77], "O90": [2.61, -0.01, 5.17], "Zn91": [9.57, 5.52, 3.46], "Zn93": [7.47, 9.9, 9.01], "Zn94": [10.6, 3.44, 5.36], "Zn97": [8.11, 6.38, 0.83], "Zn99": [6.27, 9.27, 0.93], "Zn102": [8.28, 1.32, 0.92], "Zn105": [2.33, 6.94, 9.14], "N106": [5.23, -0.04, 3.28]}}, {"charge": "−1", "unpaired_electrons": 0, "carriers": "on or beside the defect", "lowest_of_the_charges_tried_at_fermi_levels": "above 2.35 eV", "formation_energy_in_hse06_ev": 5.85, "formation_energy_in_r2scan_ev": 4.61, "correction_included_in_hse06_ev": 0.04, "bonds_of_the_added_N": "O at 1.45, Ga at 1.90, Ga at 1.91, Zn at 2.00 Å", "new_bonds_between_anions": ["O84–N106 at 1.45 Å"], "other_minima": [{"uncorrected_energy_over_this_in_hse06_ev": 0.31, "unpaired_electrons": 0}, {"uncorrected_energy_over_this_in_hse06_ev": 1.05, "unpaired_electrons": 2}], "unpaired_electrons_tried_in_either_method": [0, 2], "starts": {"HSE06": 3, "r²SCAN": 33}, "largest_force_ev_per_angstrom": 0.019, "relaxed_positions_of_atoms_that_moved_over_0.15_angstrom": {"Ga1": [0.1, 7.2, 0.62], "Ga3": [4.02, 1.18, 4.58], "Ga4": [5.17, 5.91, 0.54], "Ga6": [9.29, 9.17, 11.39], "Ga8": [4.32, 9.03, 3.51], "Ga12": [2.98, 8.78, 0.97], "In20": [4.21, 6.96, 5.91], "In22": [4.6, 4.35, 3.55], "O33": [6.31, 5.62, 4.27], "O36": [9.43, 7.41, 10.82], "O46": [8.73, 7.12, 4.1], "O47": [5.53, 4.55, 1.69], "O48": [3.07, 7.88, 4.33], "O49": [0.5, 6.67, 9.63], "O55": [0.6, 5.96, 5.06], "O65": [5.77, 8.22, 4.54], "O67": [0.47, 1.38, 8.06], "O70": [3.55, 6.01, -0.26], "O73": [2.81, 10.19, 2.25], "O74": [1.63, 7.72, 1.53], "O78": [1.0, 9.19, 7.19], "O80": [2.47, 6.7, 7.2], "O81": [4.18, 2.05, 6.14], "O84": [4.98, 7.04, 2.02], "O87": [7.49, 7.87, 1.88], "O89": [1.01, 3.86, -0.01], "O90": [2.48, 0.16, 5.23], "Zn91": [9.65, 5.41, 3.51], "Zn96": [2.55, 4.74, 0.79], "Zn97": [8.16, 6.34, 0.88], "Zn105": [2.37, 6.99, 9.1], "N106": [4.96, -2.37, 1.82]}}, {"charge": "−2", "unpaired_electrons": 1, "carriers": "on or beside the defect", "formation_energy_in_hse06_ev": 9.33, "formation_energy_in_r2scan_ev": 7.1, "correction_included_in_hse06_ev": 0.31, "bonds_of_the_added_N": "Zn at 1.97, Zn at 2.00, In at 2.18 Å", "atoms_with_most_spin": [{"atom": "N106", "spin": 0.86}], "other_minima": [{"uncorrected_energy_over_this_in_hse06_ev": 0.22, "unpaired_electrons": 1, "carriers": "some spread over the cell"}], "unpaired_electrons_tried_in_either_method": [1], "starts": {"HSE06": 3, "r²SCAN": 25}, "largest_force_ev_per_angstrom": 0.019, "relaxed_positions_of_atoms_that_moved_over_0.15_angstrom": {"Ga1": [0.04, 7.14, 0.62], "Ga3": [3.89, 1.18, 4.65], "Ga4": [5.26, 6.53, 0.69], "Ga5": [6.91, 1.8, 7.32], "Ga7": [6.86, 3.93, 1.88], "Ga9": [9.25, 0.41, 6.46], "Ga12": [2.85, 8.74, 0.9], "Ga14": [5.33, 2.39, 10.16], "In17": [7.78, 2.43, 4.47], "In20": [4.16, 6.89, 5.93], "In21": [10.46, 3.73, 1.09], "In22": [4.5, 4.36, 3.62], "In23": [1.03, 10.31, 9.05], "In25": [3.91, 1.06, 1.42], "In28": [4.39, 9.93, 8.81], "In30": [10.34, 2.46, 8.9], "O31": [6.52, 5.87, 10.19], "O33": [6.15, 5.85, 4.47], "O40": [4.92, -0.25, 4.48], "O43": [8.46, 4.81, 1.85], "O45": [9.01, 9.96, 7.85], "O47": [5.39, 5.12, 1.87], "O52": [8.72, 1.81, 7.76], "O53": [-0.23, 5.98, 2.05], "O55": [0.61, 5.96, 5.08], "O60": [9.19, 9.54, 5.32], "O61": [5.99, 3.01, 8.57], "O63": [7.02, 2.86, 0.38], "O65": [5.99, 8.56, 4.11], "O66": [7.46, 0.72, 5.71], "O67": [0.58, 1.39, 8.27], "O68": [6.63, 3.27, 6.15], "O70": [3.63, 6.19, -0.18], "O72": [6.3, 0.1, 7.86], "O73": [2.85, 10.03, 2.3], "O74": [1.5, 7.74, 1.53], "O78": [0.99, 9.16, 7.2], "O79": [2.17, 0.91, 10.68], "O80": [2.42, 6.66, 7.23], "O81": [4.15, 2.04, 6.2], "O84": [4.45, 8.11, 1.55], "O85": [7.07, 8.12, 6.85], "O86": [6.14, 3.07, 3.33], "O87": [6.87, 7.51, 1.66], "O88": [5.1, 0.7, -0.41], "O89": [1.18, 3.92, 0.17], "Zn91": [9.68, 5.35, 3.45], "Zn92": [2.23, 2.69, 9.81], "Zn93": [7.39, 10.01, 8.95], "Zn95": [0.6, 1.08, 0.93], "Zn97": [8.19, 6.4, 0.75], "Zn99": [6.24, 9.26, 0.87], "Zn102": [7.52, 1.02, 1.38], "Zn103": [10.23, 1.11, 3.24], "Zn105": [2.36, 6.92, 9.14], "N106": [5.83, 0.11, 1.84]}}, {"charge": "−3", "unpaired_electrons": 0, "formation_energy_in_hse06_ev": 12.11, "formation_energy_in_r2scan_ev": 9.06, "correction_included_in_hse06_ev": 0.83, "bonds_of_the_added_N": "Ga at 1.86, Zn at 1.94, Zn at 1.98, In at 2.20 Å", "other_minima": [{"uncorrected_energy_over_this_in_hse06_ev": 0.32, "unpaired_electrons": 0}], "unpaired_electrons_tried_in_either_method": [0], "starts": {"HSE06": 2, "r²SCAN": 16}, "largest_force_ev_per_angstrom": 0.012, "relaxed_positions_of_atoms_that_moved_over_0.15_angstrom": {"Ga1": [0.04, 7.19, 0.69], "Ga2": [2.59, 9.48, 6.2], "Ga3": [3.83, 1.18, 4.64], "Ga4": [5.28, 6.57, 0.79], "Ga5": [6.92, 1.81, 7.31], "Ga6": [9.41, 9.43, 11.27], "Ga7": [6.89, 3.9, 1.9], "Ga8": [4.89, 9.59, 3.0], "Ga9": [9.29, 0.43, 6.46], "Ga12": [2.91, 8.72, 1.01], "Ga13": [6.92, 7.22, 3.46], "Ga14": [5.33, 2.46, 10.13], "In17": [7.81, 2.44, 4.5], "In19": [1.51, 6.7, 3.46], "In20": [4.12, 6.85, 6.07], "In21": [10.5, 3.75, 1.07], "In22": [4.52, 4.35, 3.65], "In23": [1.05, 10.25, 8.95], "In25": [3.94, 1.03, 1.27], "In26": [7.35, 5.33, 6.08], "In27": [1.71, 4.79, 6.6], "In28": [4.35, 9.93, 8.76], "In30": [10.37, 2.43, 8.87], "O31": [6.52, 5.87, 10.22], "O33": [6.09, 5.96, 4.51], "O35": [3.01, 0.02, 7.82], "O39": [2.71, 8.91, 9.87], "O40": [4.84, -0.28, 4.65], "O43": [8.48, 4.81, 1.85], "O45": [9.02, 9.96, 7.83], "O47": [5.44, 5.12, 1.92], "O48": [2.8, 7.9, 4.82], "O52": [8.73, 1.8, 7.77], "O53": [-0.23, 5.99, 2.09], "O55": [0.55, 5.88, 5.12], "O57": [7.99, 10.32, 0.1], "O60": [9.24, 9.57, 5.33], "O61": [6.04, 3.06, 8.57], "O63": [7.01, 2.84, 0.41], "O65": [6.2, 8.75, 4.06], "O66": [7.48, 0.71, 5.72], "O67": [0.46, 1.27, 8.12], "O68": [6.65, 3.28, 6.14], "O70": [3.66, 6.25, -0.06], "O71": [10.35, 1.84, 0.17], "O72": [6.31, 0.12, 7.86], "O73": [2.84, 10.14, 2.24], "O74": [1.52, 7.76, 1.62], "O78": [1.07, 9.01, 7.16], "O79": [2.14, 0.96, 10.56], "O80": [2.51, 6.47, 7.43], "O81": [4.14, 2.04, 6.18], "O82": [2.75, 3.43, 8.04], "O84": [4.41, 8.05, 1.82], "O85": [7.11, 8.06, 6.82], "O86": [6.16, 3.08, 3.36], "O87": [6.85, 7.55, 1.62], "O88": [4.98, 0.82, -0.61], "O89": [1.22, 3.99, 0.2], "Zn91": [9.65, 5.39, 3.44], "Zn92": [2.27, 2.76, 9.83], "Zn93": [7.41, 10.07, 8.91], "Zn94": [10.57, 3.42, 5.37], "Zn95": [0.65, 1.05, 0.91], "Zn97": [8.19, 6.41, 0.76], "Zn99": [6.29, 9.3, 0.68], "Zn102": [7.43, 0.96, 1.47], "Zn105": [2.35, 6.94, 9.25], "N106": [5.79, -0.01, 1.81]}}]}